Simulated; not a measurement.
{"formula": "C11H11NO5Zn", "space_group": "P-1", "property": "orbital make-up of the electronic states", "method": {"name": "r²SCAN+rVV10, with Löwdin's projections of the states", "program": "our DFT code", "known_error": "In our tests on 61 crystals, our DFT code and VASP agreed within 0.05 eV on a centre and 1 point on a share nine times in ten, but another choice of orbitals often changes a share by 10 to 60% of itself, and typically moves a centre by 0.1 eV, or by 0.3 for an early metal's d and 0.7 for a metal's p."}, "notes": ["Our DFT code projects the states on free atoms' orbitals, made orthogonal by Löwdin's method, and our own script averages over energy, so counts and shares are approximate.", "A shell's centre is the mean energy of the middle 80% of its filled states, over all its element's atoms, and its marks are the means around their 10% and 90% points. Its count includes its share of the bonds, so a formally empty shell has one too.", "What a shell has below the lowest energy that is counted, as in the 2s bands of N, O and F, is left out, so its count can be short.", "In our tests against measurement (in arXiv:1505.05245 and arXiv:2007.11150), r²SCAN put the d states of Zn and Cd 1.6 to 3.2 eV too high.", "Energies are from the valence-band top, and states are counted down to −12 eV, or −17 for Zn 3d. A shell may have gaps between its marks, so its centre is a mean and needn't be a level. Weight in a distant band can pull a mark far out, and the centre too.", "The shares of the highest filled and the lowest empty state are means over any states that are degenerate with them. Those within 0.3 eV can differ, since a flatter band nearby can outweigh that state.", "The rest of the states lies in shells that aren't named, such as most elements' outer s, or in no orbital, as between the atoms. Most metals' empty p shells aren't projected on, so their neighbours' counts and shares take in part of that weight.", "The remaining notes are on the crystal's structure and ground state.", "The gap in r²SCAN+rVV10 is typically 20 to 30% too narrow, by our tests."], "values": {"filled_shells": {"N 2p": {"electrons_per_atom": 2.8, "centre_eV": -4.54, "lower_mark_eV": -7.6, "upper_mark_eV": -0.7}, "H 1s": {"electrons_per_atom": 0.7, "centre_eV": -5.27, "lower_mark_eV": -9.0, "upper_mark_eV": -2.4}, "Zn 3d": {"electrons_per_atom": 9.9, "centre_eV": -4.29, "lower_mark_eV": -5.9, "upper_mark_eV": -2.6}, "C 2p": {"electrons_per_atom": 2.7, "centre_eV": -4.86, "lower_mark_eV": -9.0, "upper_mark_eV": -1.1}, "O 2p": {"electrons_per_atom": 4.8, "centre_eV": -3.4, "lower_mark_eV": -7.4, "upper_mark_eV": -0.6}}, "shares_within_0.3_eV_of_the_valence_band_top_percent": {"O 2p": 60, "C 2p": 27, "Zn 3d": 9, "H 1s": 1, "the rest": 3}, "shares_within_0.3_eV_of_the_conduction_band_bottom_percent": {"C 2p": 74, "O 2p": 21, "H 1s": 1, "the rest": 4}, "shares_of_the_highest_filled_state_percent": {"O 2p": 63, "C 2p": 19, "Zn 3d": 14, "H 1s": 1, "the rest": 4}, "shares_of_the_lowest_empty_state_percent": {"C 2p": 73, "O 2p": 21, "H 1s": 1, "the rest": 5}}, "structure": {"cell": {"a": 8.031, "b": 8.728, "c": 8.646, "alpha": 102.59, "beta": 99.77, "gamma": 98.69}, "sites": [["N", "2i", 0.1631, 0.4678, 0.1438], ["H", "2i", -0.009, 0.702, 0.7775], ["H", "2i", 0.0195, 0.5491, 0.3056], ["H", "2i", 0.0371, 0.2344, 0.0192], ["H", "2i", 0.2068, 0.2479, 0.1841], ["H", "2i", 0.2106, 0.9639, 0.067], ["H", "2i", 0.2364, 0.5493, 0.5988], ["H", "2i", 0.2458, 0.4207, 0.9248], ["H", "2i", 0.3171, 0.6219, 0.0484], ["H", "2i", 0.4105, 0.4628, 0.1019], ["H", "2i", 0.4692, -0.017, 0.2759], ["H", "2i", 0.4518, 0.7761, 0.5852], ["Zn", "2i", 0.0765, 0.8977, 0.3902], ["C", "2i", 0.0995, 0.3022, 0.1421], ["C", "2i", 0.1142, 0.5865, 0.237], ["C", "2i", 0.2006, 0.9731, 0.752], ["C", "2i", 0.2439, 0.2323, 0.5063], ["C", "2i", 0.2919, 0.4958, 0.0484], ["C", "2i", 0.3371, 0.9798, 0.0379], ["C", "2i", 0.3523, 0.5278, 0.5564], ["C", "2i", 0.3544, 0.9874, 0.8818], ["C", "2i", 0.3776, 0.3714, 0.5066], ["C", "2i", 0.4825, -0.0086, 0.1554], ["C", "2i", 0.4737, 0.6556, 0.5494], ["O", "2i", 0.0811, 0.0433, 0.7889], ["O", "2i", 0.1326, 0.259, 0.591], ["O", "2i", 0.1673, 0.7316, 0.2476], ["O", "2i", 0.2023, 0.8914, 0.6126], ["O", "2i", 0.2506, 0.0984, 0.4189]], "relaxed_in": "r²SCAN+rVV10", "starting_structure": "a measured one from the Crystallography Open Database"}, "ground_state": {"method": "r²SCAN+rVV10", "program": "our DFT code", "energy_above_hull_meV_per_atom": 162, "magnetic_order": "none"}, "notes_on_the_results": {"notes": ["The remaining notes are on the crystal's structure and ground state.", "Its volume ends 5% smaller than in the measured structure from which it began. The calculation leaves out thermal and zero-point expansion."]}, "run_times": {"this_property": ["Our DFT code, r²SCAN+rVV10 single point with density of states (58 atoms, 36 k-points, 7×7×7 k-mesh for the density of states): 2.5 min on 16 vCPUs (AMD EPYC)."]}}